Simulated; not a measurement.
{"formula": "TiSn9O20", "space_group": "C2/m", "property": "point defect", "of": {"defect": "Fe on Sn's site", "site": ["Sn", "4i", 0.4012, 0, 0.9022]}, "method": {"name": "r²SCAN supercell at one k-point, searched from several starting structures in PBEsol, corrected for its size, and set against HSE06's band edges", "program": "VASP 6.6.1, with our DFT code for the band edges and the permittivity, and pydefect 0.10.1 for the correction", "known_error": "Twenty-nine levels of Ti to Cu, nearly all in tetrahedral semiconductors, were 0.2 eV from measured ones on average, but both in gaps of over 3.5 eV were 0.8 too high; formation energies were 0.5 eV off for Schottky and Frenkel pairs, nearly all in halides, and a like calculation of neutral oxygen vacancies was 0.8 eV off."}, "notes": ["But for a few atoms, the crystal's cell is nearly 5 copies of a smaller one. The smaller cell's bands and phonon branches are folded into this one's zone, so a gap may be direct, or a state or mode lie at Γ, only by that folding.", "Only the nearest neighbours are listed, so longer bonds may be left out.", "The remaining notes are on the crystal's structure and ground state.", "The gap in r²SCAN is typically 20 to 30% too narrow, by our tests."], "caution": "Some of these results are doubtful; see the notes after them.", "structure": {"cell": {"a": 14.379, "b": 6.705, "c": 7.425, "beta": 92.48}, "sites": [["Ti", "2a", 0, 0, 0], ["Sn", "2c", 0, 0, 0.5], ["Sn", "4i", 0.1976, 0, 0.1988], ["Sn", "4i", 0.1994, 0, 0.7015], ["Sn", "4i", 0.3992, 0, 0.4013], ["Sn", "4i", 0.4012, 0, 0.9022], ["O", "4g", 0, 0.2987, 0], ["O", "4i", 0.0565, 0, 0.2469], ["O", "4i", 0.1329, 0, 0.9428], ["O", "4i", 0.2599, 0, 0.4554], ["O", "4i", 0.338, 0, 0.1451], ["O", "4i", 0.4618, 0, 0.6567], ["O", "8j", 0.1009, 0.1946, 0.5952], ["O", "8j", 0.1999, 0.3056, 0.1976]], "relaxed_in": "r²SCAN", "starting_structure": "a calculated one from the Materials Project"}, "values": {"stable_charges": null, "transition_levels": null, "formation_energy_with_fermi_level_at_valence_band_top_eV": null, "formation_energy_with_fermi_level_in_mid_gap_eV": null}, "ground_state": {"method": "r²SCAN", "program": "our DFT code", "energy_above_hull_meV_per_atom": 11, "magnetic_order": "none"}, "notes_on_the_results": {"notes": ["Charges from +2 to −4 were calculated, in a supercell of 90 atoms whose images lie 10.0 Å apart. There, at one mean-value k-point, away from Γ, VASP relaxed 36 defect structures with PBEsol, and then, with r²SCAN, the best at each charge that the defect held. A relaxation stops, often at its first step in the second functional, once it is predicted to gain under 4 meV more in the first or 8 meV in the second, and that gain is counted. One that runs out of steps may have up to 50 meV left. The size correction (after Kumagai and Oba) uses a static permittivity of 12.7 to 17.0 by axis. Of three sites it is on the one that is lowest at a charge of −2, by 0.03 and 0.06 eV in PBEsol. Its other charges were started only there, and on another site its levels may differ. Of the five sites that Sn has, only three were calculated.", "The band edges are HSE06's, by our DFT code, 3.3 eV apart. Aligned by the mean electrostatic potential, HSE06's valence-band top lies 0.87 eV below r²SCAN's, and its conduction-band bottom 0.17 eV above r²SCAN's, whose gap is 2.23 eV with the supercell's settings. These values leave out spin–orbit coupling, which hardly changes the ground state's gap. Unless it is said below, a deep level stays put while those edges move, so its depth changes by that edge's shift.", "The defect's levels aren't settled, since at a charge of −2 a run didn't finish or didn't settle.", "The study goes on without counting those runs of the defect, so none of the numbers below is settled. That leaves no calculated state at a charge of −2, though one there may be stable. It may lie far lower, so any formation energy below may be far too high, and any charge beyond those that were calculated is a guess. As the Fermi level rises through the gap, the defect's charge goes from +1 to 0, then −1. (+1/0) lies 1.37 eV above the valence-band top and 1.90 eV below the conduction-band bottom. (0/−1) lies 1.50 eV above the valence-band top and 1.77 eV below the conduction-band bottom.", "At a charge of −1, with five unpaired electrons and 86% of the atoms' spin on one Fe, it has 6 O at 2.01 to 2.05 Å, where Sn had 6 O at 2.06 Å. At a charge of 0, with two unpaired electrons and 92% of the atoms' spin on one Fe, it has 6 O at 1.92 Å, where Sn had 6 O at 2.06 Å. At a charge of +1, with three unpaired electrons and 85% of the atoms' spin on one Fe, it has 6 O at 1.83 to 1.93 Å, where Sn had 6 O at 2.06 Å.", "Formation energy, not settled: 1.43 eV with the Fermi level in mid-gap (0.19 eV at the valence-band top and −0.20 eV at the conduction-band bottom), under the conditions of growth that favour the defect most, with chemical potentials, counted from the elements at 0 K, of −2.57 eV for Fe and −3.41 eV for Sn, in equilibrium with O₂ gas at 1000 K and 1 bar, solid SnO₂ from the Materials Project and solid Fe₂O₃ from the Materials Project. Where the energy is below zero, the defect would form until it had moved the Fermi level. These energies put the crystal 11 meV per atom above its competing phases of other formulas, which is within the functional's error, so it is taken as level with them, which narrows the chemical potentials' range or fixes them.", "At a charge of +1 the defect can capture an electron from the conduction-band bottom, which frees 1.90 eV. Its luminescence isn't settled, since its levels aren't, so these numbers are only for information. The atoms then move, by 1.7 amu^½ Å in mass-weighted distance, and give 0.67 eV to phonons, so the emission peaks at 1.23 eV. Of that relaxation, 0.29 eV is the correction for the cell's size, mostly for the ions' polarisation beyond it. The motion and its forces are only those within the cell. By the forces that set off that motion, the phonons' mean energy is 64 meV, and so the Huang–Rhys factor is 11. That makes the band 0.49 eV wide at half its height in the cold, and 0.53 eV at 300 K. The two states' parabolas cross 0.56 eV up, which is the classical barrier to capture without light. Any error in HSE06's gap passes into these energies.", "Where Fe has a partly filled d or f shell, its levels are less sure, since r²SCAN misplaces such a shell. The spin isn't settled, since with four unpaired electrons the charge of 0 lies only about 0.02 eV higher than with two."]}, "run_times": {"this_property": ["Our DFT code, r²SCAN single point (30 atoms, 36 k-points): 18 s on 4 vCPUs (Intel Xeon).", "Our DFT code, HSE06 single point (30 atoms, 36 k-points): 89 s on 16 vCPUs (AMD EPYC).", "Our DFT code, r²SCAN single point with band energies (30 atoms, 50 k-points, bands at 4 k-points): 29 s on 4 vCPUs (Intel Xeon Platinum 8488C).", "Our DFT code, r²SCAN DFPT Γ-point phonons, permittivity and Born charges with their ground state (30 atoms, 48 k-points, further k-points of its own for the field's response): 3.4 min on 16 vCPUs (AMD EPYC).", "pydefect, finite-size charge corrections, 37 runs: 2 to 4 s each on 4 vCPUs, summing to 88 s.", "Its runs, timed or not, include those on the perfect crystal, and any on an element, but not those behind its hull of competing phases."]}}